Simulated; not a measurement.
{"formula": "Cs2SnP2", "space_group": "Ibam", "property": "electric field gradients and quadrupole couplings", "method": {"name": "r²SCAN+rVV10", "program": "dft", "known_error": "In our tests on 74 crystals, 83 quadrupole couplings of various elements lay typically 10% from the measured ones, and within 25% four times in five, though small ones can be far off."}, "notes": ["The gradients are for atoms at rest. Vzz is the tensor's principal value of largest size. A coupling is the size of eQVzz/h, for the isotope's tabulated quadrupole moment Q (Stone, IAEA, INDC(NDS)-0833, 2021).", "Spin–orbit coupling is left out, which can move the gradients at and beside Sn. In our tests it moved some heavy elements' by next to nothing, and Bi's in Bi₂Se₃ by over half.", "The remaining notes are on the crystal's structure and ground state.", "The gap in r²SCAN+rVV10 is typically 20 to 30% too narrow, by our tests."], "caution": "Some of these results are doubtful; see the notes after them.", "structure": {"cell": {"a": 7.574, "b": 14.368, "c": 6.735}, "sites": [["Cs", "8j", 0.1559, 0.351, 0], ["Sn", "4a", 0, 0, 0.25], ["P", "8j", 0.1734, 0.096, 0]], "relaxed_in": "r²SCAN+rVV10", "starting_structure": "a calculated one, made by putting other elements into a structure from the Materials Project or the Crystallography Open Database and relaxing it with the learned potential PET-OMat"}, "values": {"sites": {"Cs": {"Vzz_1e21_V_per_m2": 7.37, "asymmetry": 0.92, "Vzz_axis": "along c", "isotope": "133Cs", "quadrupole_coupling_size_MHz": 0.611, "highest_NQR_line_MHz": 0.119}, "Sn": {"Vzz_1e21_V_per_m2": -2.0, "asymmetry": 0.03}, "P": {"Vzz_1e21_V_per_m2": -8.16, "asymmetry": 0.7}}}, "ground_state": {"method": "r²SCAN+rVV10", "program": "dft", "energy_above_hull_meV_per_atom": 9, "magnetic_order": "none"}, "notes_on_the_results": {"notes": ["Where the asymmetry is near 1, Vzz's sign and axis say little."]}, "run_times": {"this_property": ["r²SCAN+rVV10 single point with electric field gradients (10 atoms, 120 k-points): 29 s on 4 vCPUs (Intel Xeon)."]}}